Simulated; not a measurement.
{"formula": "CsGeSbBr6", "space_group": "P312", "property": "effective masses", "method": {"name": "r²SCAN+rVV10 without spin–orbit coupling or phonons, as the bare bands' conductivity masses, averaged over each edge's carriers at 300 K", "program": "The DFT code and BoltzTraP2 26.3.1", "known_error": "We have no test on bands as narrow as its holes', whose masses depend strongly on the functional, and whose real carriers often hop as small polarons, while in our tests the electrons' masses of 12 semiconductors were 8% off HSE06's."}, "notes": ["A carrier's mass is the harmonic mean over directions.", "The distance to the next band is the least at one k-point, among the states within 0.1 eV of the edge.", "Spin–orbit coupling on its heavy atoms can change the masses markedly.", "The remaining notes are on the crystal's structure and ground state.", "The gap of a halide in r²SCAN+rVV10 is typically 25 to 35% too narrow, by our tests.", "With spin–orbit coupling a gap in r²SCAN+rVV10 is usually too narrow, so it needn't be nearer the real one than the gap without."], "values": {"electron_mass_mₑ": 0.87, "electron_masses_by_direction_mₑ": {"in the ab plane": 0.7, "along c": 1.7}, "electron_density_of_states_mass_mₑ": 0.82, "effective_density_of_conduction_states_at_300_K_per_cm3": 1.9e+19, "conduction_bottom_at": "A", "distance_to_the_next_conduction_band_eV": 0.34, "hole_mass_mₑ": 18, "hole_masses_by_direction_mₑ": {"in the ab plane": 17, "along c": 22}, "hole_density_of_states_mass_mₑ": 17, "effective_density_of_valence_states_at_300_K_per_cm3": 1.8e+21, "valence_top_at": "M", "distance_to_the_next_valence_band_eV": 0.09}, "structure": {"cell": {"a": 7.164, "c": 8.078}, "sites": [["Cs", "1a", 0, 0, 0], ["Ge", "1d", "1/3", "2/3", 0.5], ["Sb", "1f", "2/3", "1/3", 0.5], ["Br", "6l", 0.001, 0.3681, 0.2961]], "relaxed_in": "r²SCAN+rVV10", "starting_structure": "a calculated one from the Alexandria database"}, "ground_state": {"method": "r²SCAN+rVV10", "program": "dft", "energy_above_hull_meV_per_atom": 67, "magnetic_order": "none"}, "run_times": {"this_property": ["r²SCAN+rVV10 single point with band energies (9 atoms, 48 k-points, bands at 27 k-points): 17 s on 4 vCPUs (Intel Xeon).", "r²SCAN+rVV10 single point with band energies, 4 runs (9 atoms, 48 k-points): from 7 s (bands at 48 k-points) to 28 s (bands at 320 k-points) on 16 vCPUs (Intel Xeon), summing to 69 s.", "BoltzTraP2, band interpolation and Boltzmann transport (9 atoms, 5 bands, 178 irreducible k-points): 3 s on 4 vCPUs (Intel Xeon).", "Together these used 20 vCPU-minutes."]}}